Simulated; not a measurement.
{"material": "amorphous Ge₅₂Si₂₅La₂₃ oxide", "family": "optical oxide films and glasses", "design": {"base": "Ge", "second": "Si", "second_percent": 25, "third": "La", "third_percent": 23, "fourth": null, "fourth_percent": 0}, "nominal_atomic_percent": {"Ge": 18.02, "La": 7.97, "O": 65.34, "Si": 8.67}, "method": "One cell of this glass, which learned potentials quenched from the melt and DFT then relaxed. One cell's values scatter about the glass's. Springs kept the hot anions from pairing. So fast a quench leaves more disorder than a real glass has, and the composition may really crystallise or unmix. VASP then calculated the cells in r²SCAN+rVV10 at one k-point, without spin. A cell counts as relaxed if no force is over 0.15 eV/Å. A learned potential proposes how the ions follow a strain or a field, and directions in which it slides are pinned. That can leave one cell's modulus a fifth too high. The moduli are Voigt's averages, an upper bound. Neighbours are counted within 1.32 times the cation's usual distance to its three nearest anions, and their means are over the cations. The mean bond length averages each kind of bond's median. The formation energy is from the elements' crystals and molecules, whose runs had their own cutoff and k-meshes, with no correction. The electrons' responses are plain r²SCAN's. The spectrum is of independent electrons on a finer mesh, with the empty bands raised by HSE06's shift. Tauc's line is fitted where α is 30,000 to 200,000 per cm, and no gap is given where it ends well below the cells' lowest transitions. The index is at 633 nm, from ε∞ in a finite field, with that spectrum's dispersion.", "check_against_measurements": {"summary": "Against measurements on dense films and bulk glasses of oxides and oxynitrides, this method's mean error, and its root-mean-square error in a change, were: density 1% low and 5% (45 cases); Young's modulus 18% low and 21% (29 cases); index 1% high and 3% (34 cases); dielectric constant κ 3% low and 37% (76 cases); Tauc gap 13% low and 23% (31 cases, and 1 with no value). Over amorphous materials of all sorts, they were 1% high and 2% for 50 bond lengths, and 1% high and 13% for 53 coordination numbers. No formation energy or thermal conductivity was compared.", "properties": {"density": {"bar": "met", "least_change_taken_as_resolved": "12%"}, "Young's modulus": {"bar": "missed, with an error in a change of 21% (23% among films), against a bar of 11% and 64% for predicting no change", "least_change_taken_as_resolved": "26%"}, "refractive index": {"bar": "missed, with an error in a change of 4.1% among films, against a bar of 3.5% and 19% for predicting no change", "least_change_taken_as_resolved": "7%"}, "dielectric constant κ": {"bar": "missed, with an error in a change of 37% (45% among films), against a bar of 15% and 90% for predicting no change", "least_change_taken_as_resolved": "57%"}, "Tauc gap": {"bar": "missed, with an error in a change of 23%, against a bar of 9% and 39% for predicting no change", "least_change_taken_as_resolved": "26%"}, "mean bond length": {"bar": "missed, with an error in a change of 2.7% among films, against a bar of 2% and 22% for predicting no change", "least_change_taken_as_resolved": "4%"}, "mean coordination number": {"bar": "missed, with an error in a change of 13% (15% among films), against a bar of 10% and 69% for predicting no change", "least_change_taken_as_resolved": "17%"}}}, "atoms_in_the_cell": {"Ge": 18, "La": 8, "O": 66, "Si": 9}, "density_g_per_cm3": 3.977, "youngs_modulus_gpa": 58.35, "mean_coordination": 4.829, "mean_bond_length_angstrom": 1.99, "formation_energy_ev_per_atom": -2.493, "static_dielectric_constant": 8.464, "refractive_index": 1.694, "tauc_gap_ev": 5.584, "bulk_modulus_gpa": 43.062, "shear_modulus_gpa": 22.898, "electronic_dielectric_constant": 2.817, "hse06_gap_between_levels_at_gamma_ev": 4.929, "failures": [], "structure_from_the_learned_potential": {"cubic_cell_side_angstrom": 11.603, "positions_angstrom": {"Ge": [[0.474, 0.853, 2.104], [11.318, 3.078, 3.813], [10.917, 7.512, 1.899], [0.373, 8.523, 4.785], [1.885, 4.734, 8.758], [2.203, 11.118, 4.377], [8.193, 1.666, 0.653], [4.048, 2.347, 9.173], [6.991, 4.219, 1.861], [5.57, 9.462, 9.124], [9.877, 10.567, 1.207], [10.151, 1.094, 6.088], [2.852, 9.966, 9.934], [8.338, 5.757, 9.308], [9.176, 5.606, 3.548], [7.165, 2.602, 9.007], [7.822, 6.936, 6.174], [4.801, 3.239, 3.843]], "La": [[7.308, 10.86, 6.332], [11.545, 7.651, 9.733], [7.728, 8.376, 0.044], [2.799, 6.729, 0.363], [4.869, 5.908, 8.04], [9.413, 0.173, 9.575], [1.164, 1.251, 7.775], [10.284, 4.256, 7.029]], "O": [[1.52, 0.879, 3.53], [6.511, 5.664, 6.111], [10.225, 4.377, 4.225], [3.464, 3.909, 8.618], [1.443, 5.64, 10.144], [8.042, 2.001, 10.541], [7.583, 1.161, 8.132], [5.275, 10.668, 7.824], [7.179, 8.49, 6.197], [3.509, 4.239, 4.397], [0.267, 0.84, 9.891], [2.562, 11.472, 6.075], [2.641, 1.808, 10.086], [4.392, 1.574, 3.596], [9.73, 8.776, 1.772], [5.971, 3.212, 5.111], [2.501, 5.925, 2.545], [7.206, 9.53, 9.632], [8.366, 3.706, 6.068], [11.547, 9.485, 8.319], [9.585, 9.95, 11.152], [11.572, 7.397, 3.539], [8.751, 11.042, 2.518], [1.28, 1.579, 0.737], [11.546, 10.859, 1.696], [1.092, 9.868, 4.005], [3.754, 10.692, 3.681], [6.377, 11.282, 3.672], [6.242, 3.689, 7.725], [0.011, 6.261, 7.346], [5.541, 7.22, 0.401], [7.506, 5.225, 3.19], [1.191, 3.736, 3.203], [9.658, 0.736, 0.445], [10.609, 8.938, 5.787], [6.827, 4.88, 0.262], [2.091, 10.994, 11.129], [6.721, 9.701, 1.502], [4.525, 9.964, 10.447], [4.893, 8.02, 8.454], [2.509, 5.941, 7.501], [9.055, 6.624, 4.963], [9.274, 10.465, 7.535], [5.003, 0.11, 5.767], [4.355, 5.423, 10.576], [8.505, 4.022, 9.045], [10.785, 1.923, 2.645], [8.287, 3.07, 1.693], [2.174, 8.39, 10.177], [8.676, 6.357, 7.651], [10.311, 1.779, 7.699], [0.792, 3.593, 8.086], [6.682, 6.216, 9.752], [11.385, 11.366, 6.352], [5.582, 2.428, 9.924], [1.596, 7.887, 5.879], [2.795, 10.818, 8.358], [0.439, 7.414, 0.598], [9.799, 6.122, 2.005], [11.339, 2.354, 5.44], [1.381, 5.422, 5.133], [5.365, 3.768, 2.279], [6.84, 0.75, 1.28], [9.39, 6.659, 10.318], [3.85, 1.43, 7.677], [8.801, 0.649, 5.213]], "Si": [[1.335, 6.391, 6.44], [3.949, 11.446, 7.152], [1.529, 0.884, 10.904], [6.834, 4.002, 6.215], [10.724, 9.975, 7.044], [7.155, 11.037, 2.222], [2.163, 4.937, 3.749], [4.896, 0.143, 4.143], [5.769, 5.9, 11.15]]}}, "structure_relaxed_by_dft": {"cubic_cell_side_angstrom": 11.589, "positions_angstrom": {"Ge": [[0.457, 0.85, 2.095], [11.3, 3.08, 3.8], [10.894, 7.475, 1.899], [0.364, 8.494, 4.774], [1.886, 4.729, 8.768], [2.188, 11.094, 4.369], [8.209, 1.672, 0.657], [4.046, 2.347, 9.16], [6.982, 4.206, 1.857], [5.588, 9.459, 9.104], [9.871, 10.527, 1.207], [10.146, 1.092, 6.061], [2.874, 9.969, 9.942], [8.337, 5.756, 9.293], [9.155, 5.596, 3.55], [7.164, 2.601, 9.001], [7.815, 6.95, 6.168], [4.779, 3.236, 3.842]], "La": [[7.287, 10.886, 6.307], [11.533, 7.672, 9.735], [7.714, 8.359, 0.033], [2.797, 6.724, 0.387], [4.863, 5.906, 8.021], [9.401, 0.145, 9.554], [1.166, 1.247, 7.768], [10.279, 4.245, 7.02]], "O": [[1.506, 0.877, 3.524], [6.508, 5.665, 6.104], [10.21, 4.375, 4.235], [3.469, 3.91, 8.602], [1.439, 5.645, 10.147], [8.045, 1.987, 10.526], [7.566, 1.155, 8.113], [5.275, 10.651, 7.798], [7.173, 8.51, 6.205], [3.48, 4.225, 4.405], [0.265, 0.799, 9.872], [2.547, 11.439, 6.073], [2.616, 1.821, 10.055], [4.378, 1.568, 3.584], [9.705, 8.744, 1.785], [5.946, 3.212, 5.117], [2.496, 5.958, 2.584], [7.23, 9.528, 9.611], [8.358, 3.696, 6.052], [11.518, 9.504, 8.312], [9.609, 9.899, 11.128], [11.544, 7.35, 3.542], [8.75, 11.018, 2.522], [1.253, 1.599, 0.73], [11.545, 10.827, 1.688], [1.097, 9.827, 3.976], [3.739, 10.662, 3.665], [6.364, 11.258, 3.666], [6.241, 3.689, 7.723], [11.588, 6.263, 7.372], [5.55, 7.194, 0.413], [7.478, 5.228, 3.184], [1.178, 3.751, 3.182], [9.656, 0.709, 0.44], [10.588, 8.909, 5.779], [6.809, 4.844, 0.243], [2.13, 11.007, 11.144], [6.72, 9.709, 1.471], [4.556, 9.97, 10.439], [4.899, 8.01, 8.455], [2.504, 5.941, 7.506], [9.04, 6.642, 4.944], [9.257, 10.477, 7.486], [4.979, 0.11, 5.749], [4.341, 5.422, 10.554], [8.504, 4.019, 9.037], [10.751, 1.917, 2.641], [8.307, 3.084, 1.692], [2.184, 8.395, 10.186], [8.674, 6.354, 7.638], [10.309, 1.757, 7.687], [0.792, 3.586, 8.089], [6.678, 6.216, 9.74], [11.38, 11.342, 6.305], [5.58, 2.425, 9.925], [1.594, 7.875, 5.876], [2.797, 10.805, 8.356], [0.435, 7.399, 0.601], [9.787, 6.077, 1.992], [11.335, 2.357, 5.432], [1.351, 5.399, 5.156], [5.35, 3.758, 2.275], [6.844, 0.779, 1.302], [9.385, 6.659, 10.314], [3.846, 1.431, 7.66], [8.788, 0.672, 5.178]], "Si": [[1.321, 6.386, 6.454], [3.941, 11.427, 7.142], [1.523, 0.891, 10.89], [6.828, 4.003, 6.208], [10.71, 9.968, 7.016], [7.153, 11.034, 2.22], [2.142, 4.943, 3.762], [4.879, 0.135, 4.124], [5.761, 5.88, 11.128]]}}, "run_times": ["melt and quench on the learned potential PET-MAD-S 1.6 (with VASP's single points, to correct its pressure), 6 runs (98 to 101 atoms): 8,982 to 15,636 s each on 4 vCPUs (AMD EPYC, Intel Xeon).", "r²SCAN+rVV10 relaxation in VASP, 6 runs (98 to 101 atoms): 632 to 3,000 s each on 16 vCPUs (AMD EPYC, Intel Xeon).", "r²SCAN response to a field in VASP, 4 runs (98 to 101 atoms): 2,299 to 5,054 s each on 16 vCPUs (AMD EPYC, Intel Xeon).", "r²SCAN+rVV10 force constants in VASP, 4 runs (98 to 101 atoms): 1,823 to 2,235 s each on 16 vCPUs (AMD EPYC, Intel Xeon).", "r²SCAN+rVV10 elastic constants in VASP, 6 runs (98 to 101 atoms): 2,272 to 6,021 s each on 16 vCPUs (AMD EPYC, Intel Xeon).", "HSE06 levels in VASP, 4 runs (98 to 101 atoms): 452 to 561 s each on 16 vCPUs (AMD EPYC, Intel Xeon).", "r²SCAN optical spectrum in VASP, 4 runs (98 to 101 atoms): 707 to 1,950 s each on 16 vCPUs (AMD EPYC, Intel Xeon).", "r²SCAN response to a field in VASP (again, by damped steps, as the Born charges had missed their sum rule) (98 atoms): 2,429 s on 16 vCPUs (Intel Xeon)."]}